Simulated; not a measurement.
{"formula": "Y2Ni4GaSi3", "space_group": "P-4m2", "property": "orbital make-up of the electronic states", "method": {"name": "r²SCAN, with Löwdin's projections of the states", "program": "our DFT code", "known_error": "In our tests on 61 crystals, our DFT code and VASP agreed within 0.05 eV on a centre and 1 point on a share nine times in ten, but another choice of orbitals often changes a share by 10 to 60% of itself, and typically moves a centre by 0.1 eV, or by 0.3 for an early metal's d and 0.7 for a metal's p."}, "notes": ["Our DFT code projects the states on free atoms' orbitals, made orthogonal by Löwdin's method, and our own script averages over energy, so counts and shares are approximate.", "A shell's centre is the mean energy of the middle 80% of its filled states, over all its element's atoms, and its marks are the means around their 10% and 90% points. Its count includes its share of the bonds, so a formally empty shell has one too.", "Energies are from the Fermi level, and states are counted down to −12 eV, or −17 for Y 4d, Ga 4s, Ga 4p and Si 3p. A shell may have gaps between its marks, so its centre is a mean and needn't be a level. Weight in a distant band can pull a mark far out, and the centre too.", "Densities of states are of both spins, and are converged to about 5%, except beside narrow peaks and in dips. Those at the Fermi level are averaged over about 0.1 eV, so beside a steep edge they take in its tail.", "The rest of the states lies in shells that aren't named, such as most elements' outer s, or in no orbital, as between the atoms. Most metals' empty p shells aren't projected on, so their neighbours' counts and shares take in part of that weight.", "The d shell of Y is wide enough to take in part of the neighbours' states, so its weight in the filled states and at the Fermi level can be too high."], "structure": {"cell": {"a": 3.954, "c": 9.569}, "sites": [["Y", "2g", 0, 0.5, 0.2481], ["Ni", "1a", 0, 0, 0], ["Ni", "1b", 0.5, 0.5, 0], ["Ni", "2g", 0, 0.5, 0.6346], ["Ga", "1c", 0.5, 0.5, 0.5], ["Si", "1d", 0, 0, 0.5], ["Si", "2g", 0, 0.5, 0.8733]], "relaxed_in": "r²SCAN", "starting_structure": "a calculated one from the Alexandria database"}, "values": {"filled_shells": {"Y 4d": {"electrons_per_atom": 2.2, "centre_eV": -2.82, "lower_mark_eV": -7.7, "upper_mark_eV": -0.4}, "Ni 3d": {"electrons_per_atom": 8.9, "centre_eV": -2.28, "lower_mark_eV": -3.7, "upper_mark_eV": -1.0}, "Ga 4s": {"electrons_per_atom": 1.1, "centre_eV": -7.1, "lower_mark_eV": -10.4, "upper_mark_eV": -2.8}, "Ga 4p": {"electrons_per_atom": 2.4, "centre_eV": -3.67, "lower_mark_eV": -8.9, "upper_mark_eV": -0.6}, "Si 3p": {"electrons_per_atom": 3.1, "centre_eV": -3.5, "lower_mark_eV": -6.0, "upper_mark_eV": -0.8}}, "states_at_the_fermi_level_per_eV_per_atom": 0.54, "mean_states_per_eV_per_atom_in_ranges_from_the_fermi_level": {"−1.5 to 0 eV": 0.67, "−0.3 to 0 eV": 0.56, "0 to 0.3 eV": 0.5, "0 to 1.5 eV": 0.37}, "shares_at_the_fermi_level_percent": {"Ni 3d": 42, "Y 4d": 24, "Si 3p": 20, "Ga 4p": 6, "Ga 4s": 1, "the rest": 7}, "states_at_the_fermi_level_per_eV_per_atom_of_its_element": {"Y 4d": 0.65, "Ni 3d": 0.57, "Ga 4s": 0.031, "Ga 4p": 0.35, "Si 3p": 0.36}}, "ground_state": {"method": "r²SCAN", "program": "our DFT code", "energy_above_hull_meV_per_atom": 5, "magnetic_order": "none"}, "notes_on_the_results": {"notes": ["Within 1.5 eV of the Fermi level the density of states, per eV and atom and averaged over about 0.1 eV, is highest (0.89) at the lower end of that range. Within 1.5 eV of the Fermi level it is lowest (0.26) at the upper end of that range."]}, "run_times": {"this_property": ["Our DFT code, r²SCAN single point with density of states (10 atoms, 324 k-points, 2,023-point k-mesh for the density of states): 30 s on 16 vCPUs (AMD EPYC)."]}}